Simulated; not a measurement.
{"material": "amorphous Ti₆₁Si₃₉ oxide", "nominal_atomic_percent": {"O": 66.67, "Si": 13.0, "Ti": 20.33}, "how_its_cells_were_made": "The learned potential PET-MAD-S 1.6 cooled 6 melts of about 100 atoms (starting temperature 3600 to 4100 K) at 80 to 90 K/ps, with its pressure corrected to DFT's, to 45% of their starting temperature, and then to 300 K in a few ps. VASP, in r²SCAN+rVV10 without spin, then relaxed each glass's atoms and volume at 0 K. Springs kept the hot anions from pairing. So fast a quench leaves more disorder than a real glass has, and the composition may really crystallise or unmix.", "cell": "Number 5 of 6. One cell's values scatter about the glass's.", "atoms_in_the_cell": {"O": 66, "Si": 13, "Ti": 20}, "structure": {"method": "A learned potential's quench, last relaxed in r²SCAN+rVV10 by our DFT code.", "cubic_cell_side_angstrom": 10.791, "positions_angstrom": {"O": [[10.44, 5.55, 7.17], [8.53, 6.7, 5.68], [9.33, 7.01, 0.71], [7.21, 7.99, 1.8], [1.87, 3.57, 2.65], [3.5, 5.06, 6.53], [2.39, 8.58, 0.45], [7.8, 5.57, 8.32], [10.74, 9.95, 9.86], [4.05, 2.72, 9.63], [10.48, 4.72, 1.37], [9.87, 2.21, 5.95], [3.97, 6.51, 1.59], [0.28, 7.47, 5.64], [6.67, 3.01, 10.18], [5.88, 4.63, 3.7], [2.4, 7.81, 4.35], [8.28, 5.87, 2.96], [3.35, 5.37, 4.05], [6.81, 9.92, 3.89], [1.18, 0.86, 7.4], [3.02, 9.96, 8.63], [1.66, 9.43, 2.84], [5.9, 7.63, 7.63], [9.12, 0.91, 9.33], [9.34, 7.89, 7.83], [1.12, 4.64, 5.25], [3.59, 2.85, 4.77], [5.49, 4.89, 8.59], [4.73, 8.67, 2.49], [3.71, 1.18, 7.03], [7.76, 2.84, 7.85], [8.01, 4.06, 5.41], [3.29, 7.44, 6.56], [9.74, 3.14, 3.53], [9.69, 8.11, 3.05], [4.62, 9.2, 5.0], [4.66, 3.25, 1.86], [2.42, 4.57, 0.25], [1.23, 1.43, 4.44], [3.61, 6.9, 9.1], [1.69, 4.23, 8.37], [5.26, 1.09, 0.52], [3.13, 1.01, 2.14], [1.57, 6.6, 2.24], [8.54, 4.62, 10.62], [5.95, 5.51, 6.04], [0.24, 0.59, 1.66], [6.29, 7.35, 4.18], [7.88, 1.55, 4.37], [2.36, 9.88, 6.06], [6.07, 5.32, 1.03], [6.01, 0.63, 5.9], [10.1, 3.45, 8.82], [7.37, 3.28, 2.07], [6.73, 6.91, 10.17], [0.02, 5.82, 9.7], [10.65, 10.13, 4.59], [7.73, 9.26, 9.17], [5.5, 3.08, 6.57], [9.42, 2.21, 0.54], [9.57, 10.43, 6.94], [5.78, 1.14, 8.55], [5.03, 8.69, 10.65], [1.31, 1.85, 10.2], [5.5, 1.23, 3.26]], "Si": [[9.85, 6.94, 6.59], [2.59, 0.08, 7.37], [4.63, 1.59, 1.95], [6.02, 4.13, 2.16], [0.17, 4.77, 8.46], [8.63, 7.27, 2.16], [5.28, 1.51, 7.03], [3.22, 8.65, 5.51], [8.84, 2.77, 4.83], [9.86, 5.6, 0.17], [5.44, 1.95, 9.93], [6.55, 0.66, 4.36], [5.67, 8.78, 3.83]], "Ti": [[7.44, 7.6, 8.54], [9.18, 3.48, 1.82], [2.36, 3.29, 9.79], [2.81, 7.99, 2.1], [10.76, 0.64, 6.02], [2.29, 6.01, 5.39], [4.57, 6.32, 7.66], [2.59, 5.14, 1.94], [10.69, 0.83, 10.65], [7.3, 5.92, 4.59], [5.66, 7.43, 1.01], [1.84, 3.19, 4.36], [9.37, 9.88, 8.65], [8.62, 2.67, 9.48], [0.34, 8.56, 4.04], [7.03, 4.29, 7.13], [3.46, 8.59, 9.79], [1.52, 0.46, 2.84], [4.6, 4.28, 5.18], [6.73, 5.06, 9.97]]}}, "density": {"method": "The volume that VASP's r²SCAN+rVV10 gave after the learned potential's quench.", "known_error": "It was 4% from the measured density (root mean square) in 45 oxide glasses and dense films.", "g_per_cm3": 3.14}, "thermal_conductivity": {"method": "Calculated by the harmonic theory of Allen and Feldman, in r²SCAN+rVV10 without spin, by our plane-wave PAW DFT code. That relaxed the cell's atoms again at its volume, to 0.003 eV/Å, and found its force constants by perturbation theory, at 500 eV and Γ. They were interpolated to 4×4×4 wavevectors, with the long-ranged forces of the Born charges. A mode's diffusivity sums its couplings to the others by the heat flux, and we gave that sum's delta function a Gaussian's standard deviation of 1.4 meV, which is four spacings of the lower half of the modes. The modes have Bose–Einstein statistics, and the structure is frozen at every temperature. Anharmonicity, the long free paths of sound waves, any electrons' heat and a film's interfaces are left out.", "known_error": "It usually reads low, and it failed its check on films. For about 55 bulk oxide glasses at room temperature, it gave a median 0.8 of the measured value, and 0.65 to 1.1 for eight in ten. About a quarter of those were measured as diffusivities, which we multiplied by our own heat capacities. For 19 oxide and nitride films the median was 0.8 too, but that range was 0.5 to 1.6, and it predicted the changes between one laboratory's films no better than assuming none. In–Zn and In–Ga–Zn oxides read 0.45 to 0.75, and no oxide of Hf or Zr could be checked. Other temperatures are nearly unchecked, and the cold values can be much lower still, as Si₃N₄'s was at 100 K.", "cautions": ["Some of these results are doubtful; see the notes after them."], "at_300_k_w_per_m_k": 0.949, "along_x_y_and_z_at_300_k_w_per_m_k": [0.843, 0.923, 1.08], "by_temperature_w_per_m_k": {"100 K": 0.452, "150 K": 0.638, "200 K": 0.773, "250 K": 0.873, "300 K": 0.949, "400 K": 1.05, "500 K": 1.11, "600 K": 1.15}, "notes_on_the_results": {"cautions": ["In this cell, some interpolated modes away from Γ are imaginary, and are left out."]}}, "dielectric_response": {"method": "Perturbation theory in r²SCAN+rVV10 by our DFT code, on a shifted 2×2×2 mesh, with the ions' part from the harmonic modes at Γ. One soft mode can dominate that part in a cell.", "known_error": "These weren't themselves checked against measurements. In 356 oxide cells both constants were a median 2% above those of a method in VASP, whose static constant erred by about 25% against measured oxides. That one was 1.6 to 1.8 times too high for five of nine films with much La or Zr, and only 0.4 to 0.6 of the four highest measured constants, those of Nb₂O₅, SrTa₂O₆, LaLuO₃ and a bismuth borate.", "electronic_dielectric_constant": 3.75, "static_dielectric_constant": 12.1, "mean_born_charges_e": {"O": -2.13, "Si": 3.7, "Ti": 4.64}}, "run_times": ["r²SCAN+rVV10 relaxation, perturbation theory with a field and Allen–Feldman sums in our DFT code (99 atoms): 505 s on 16 vCPUs (AMD EPYC)."]}